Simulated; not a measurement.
{"formula": "KY2OsO6", "space_group": "P2_1/c", "property": "relaxed structure and formation energy", "method": {"name": "r²SCAN", "program": "dft", "known_error": "On oxides and halides in our tests, it missed measured formation enthalpies by 0.07 eV per atom and volumes by 1% on average. Its competing phases and elements may have used any of our builds. Put on one zero, their energies agreed within 0.13 meV per atom in nine of ten, but about one magnetic run in fifty ended in another state."}, "notes": ["DFT took every step of the relaxation. No distortion of lower symmetry was looked for, except any that an order of spins or orbitals brings, so the crystal may be unstable against one.", "The values with spin–orbit coupling rest on a further run, with no atom moved and the spins started along c. All the others leave it out.", "The hull is built from a list of measured and predicted phases of these elements, in the same method. Most of those were relaxed by a learned potential and then loosely by DFT, which in a few left the potential's cell as it was.", "In our tests the cohesive energies of 22 transition metals missed by 0.4 eV per atom on average, and a compound carries its elements' errors in proportion.", "A label such as O1 counts that element's sites, in the structure's order.", "The formation energy is relative to bcc K, hcp Y (ferromagnetic in r²SCAN, unlike the real metal; the moments lower that metal by about 40 meV per Y atom), hcp Os and O₂ molecules.", "Our list of phases has no other structure of this formula, so none was compared.", "With spin–orbit coupling a gap in r²SCAN is usually too narrow, so it needn't be nearer the real one than the gap without.", "The magnetic orders were compared without spin–orbit coupling, which is strong on Os, and can change which is lowest.", "r²SCAN can choose the wrong magnetic order, or give one to a crystal that really has none."], "caution": "Some of these results are doubtful; see the notes after them.", "structure": {"cell": {"a": 5.529, "b": 5.715, "c": 10.603, "beta": 123.68}, "sites": [["K", "2a", 0, 0, 0], ["Y", "4e", 0.212, 0.0626, 0.7498], ["Os", "2d", 0.5, 0, 0.5], ["O", "4e", 0.1495, 0.184, 0.4101], ["O", "4e", 0.2407, 0.7311, 0.3927], ["O", "4e", 0.494, 0.0926, 0.3149]], "relaxed_in": "r²SCAN", "before_relaxation": {"source": "a guess, made by putting other elements into a known structure and scaling its cell", "space_group": "P2_1/c", "cell": {"a": 5.704, "b": 6.049, "c": 9.917, "beta": 124.53}, "sites": [["K", "2a", 0, 0, 0], ["Y", "4e", 0.232, 0.0644, 0.7481], ["Os", "2d", 0.5, 0, 0.5], ["O", "4e", 0.1647, 0.1763, 0.4521], ["O", "4e", 0.2711, 0.7212, 0.4402], ["O", "4e", 0.3744, 0.0413, 0.2694]]}}, "values": {"formation_energy_eV_per_atom": -2.548, "energy_above_hull_meV_per_atom": 127, "cohesive_energy_eV_per_atom": 5.97, "band_gap_eV": 1.58, "gap_is_direct": false, "least_direct_gap_eV": 1.64, "density_g_per_cm3": 5.99, "volume_Å3_per_atom": 13.94, "magnetic_order": "antiferromagnetic", "kind_of_order_is_decided_in_this_method": true, "net_moment_μB_per_formula_unit": 0.0, "formation_energy_with_spin_orbit_eV_per_atom": -2.55, "band_gap_with_spin_orbit_eV": 1.36, "dimensions_of_bonding": 3, "is_polar": false, "nearest_neighbours_Å": {"Os–O": 1.93, "Y–O": 2.21, "K–O": 2.39}, "neighbours": {"K": "6 O (2 at 2.39, 2 at 2.55 and 2 at 2.96 Å) [KO₆ octahedron, uneven bonds, angles 78 to 102°; 2 more O at 3.32 Å]", "Y": "6 O at 2.21 to 2.40 Å [distorted YO₆ trigonal prism]", "Os": "6 O (2 at 1.93, 2 at 1.98 and 2 at 2.02 Å) [OsO₆ octahedron, angles 85 to 95°]", "O1": "1 Os at 1.93 Å, 2 Y at 2.26 and 2.40 Å and 1 K at 2.39 Å", "O2": "1 Os at 1.98 Å, 2 Y at 2.21 and 2.40 Å and 1 K at 2.55 Å", "O3": "1 Os at 2.02 Å, 2 Y at 2.27 and 2.37 Å and 1 K at 2.96 Å"}, "shortest_distances_of_other_pairs_Å": {"Y–Os": 3.33, "K–Y": 3.35, "Y–Y": 3.7, "K–Os": 3.98}, "lowest_mixture_of_other_formulas": [{"formula": "Y2O3", "space_group": "Ia-3", "share_of_atoms": 0.5, "formation_energy_eV_per_atom": -3.871, "structure_is_from": "the Materials Project"}, {"formula": "KOsO3", "space_group": "Pn-3", "share_of_atoms": 0.5, "formation_energy_eV_per_atom": -1.479, "structure_is_from": "Alexandria"}], "energy_above_that_mixture_meV_per_atom": 127, "lower_form_from_a_second_start": {"space_group": "Pmn2_1", "cell": {"a": 8.606, "b": 5.53, "c": 6.002}, "sites": [["K", "2a", 0, 0.2237, 0], ["Y", "4b", 0.2107, 0.2568, 0.492], ["Os", "2a", 0, 0.7548, 0.4885], ["O", "2a", 0, 0.0675, 0.6323], ["O", "2a", 0, 0.4468, 0.3386], ["O", "4b", 0.1624, 0.6107, 0.6869], ["O", "4b", 0.1636, 0.8967, 0.2923]]}}, "notes_on_the_results": {"notes": ["The crystal's relaxation moved far from the starting structure.", "Through its 6 O, Y shares edges with 2 Y and 2 Os, and corners with 2 Y (Y–O–Y 135°) and 2 Os. Through its 6 O, Os shares edges with 4 Y, and corners with 4 Y. That count leaves out K.", "Started from a learned potential's guess instead, DFT relaxes the crystal into another form, with space group Pmn2_1 and 14.28 Å³ per atom, which is 49 meV per atom lower, and which the energy above the hull doesn't count. That form is antiferromagnetic, with moments of up to 1.37 μB within atomic spheres.", "Neighbours in that form: K has 10 O (2 at 2.37 to 2.38 and 8 at 2.89 to 3.25 Å, the nearest two 170° apart) [1 more O at 3.89 Å]. Y has 6 O at 2.25 to 2.36 Å. Os has 6 O (2 at 1.93 and 4 at 2.00 Å) [OsO₆ octahedron, angles 85 to 95°]. O1 and O2 have 1 Os at 1.93 Å, 2 Y at 2.26 to 2.29 Å and 1 K at 2.37 to 2.38 Å. O3 and O4 have 1 Os at 2.00 Å, 2 Y at 2.25 to 2.36 Å and 2 K at 2.89 to 3.25 Å. The shortest Y–Os distance is 3.30 Å, K–Y 3.47 Å, Y–Y 3.63 Å and K–Os 3.91 Å.", "The other values and the later notes are of the crystal, and not of that form.", "The band gap is indirect, from a point near k = (0.13, 0.47, −0.5) to the zone-boundary point k = (0.5, 0.5, −0.5). The least direct gap lies at the zone-boundary point k = (0.5, 0.5, −1). Here k is in the reciprocal axes of the conventional cell.", "Without a U, the gap in r²SCAN of a compound with moments on an open d shell can be several times too narrow."]}, "run_times": {"relaxation_and_ground_state": ["The learned potential PET-MAD, first guess at the structure, which DFT may not use (20 atoms): 13 s on 4 vCPUs (AMD EPYC).", "r²SCAN single point, 10 runs (20 atoms): from 14 s (36 k-points, light settings) to 31 s (32 k-points, spin-polarised, light settings) on 4 vCPUs (Intel Xeon), summing to 4.3 min.", "r²SCAN single point, 20 runs (spin-polarised): from 8 s (20 atoms, 36 k-points, light settings) to 50 s (40 atoms, 48 k-points, light settings) on 16 vCPUs, summing to 6.8 min.", "r²SCAN relaxation, 10 runs (spin-polarised): from 6 s (20 atoms, 36 k-points, 3 steps) to 98 s (40 atoms, 16 k-points, 7 steps) on 16 vCPUs, summing to 6.5 min.", "r²SCAN single point with band energies, 3 runs (20 atoms, spin-polarised): from 5 s (24 k-points, bands at 13 k-points) to 60 s (150 k-points, bands at 102 k-points) on 16 vCPUs, summing to 1.9 min.", "r²SCAN+SOC single point with band energies, 2 runs (20 atoms, 24 k-points): 13 s (with a search for the band edges over many further k-points) and 25 s (bands at 13 k-points) on 16 vCPUs.", "Together these used 4.5 vCPU-hours."]}}